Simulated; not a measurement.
{"formula": "Hf3Al3C5", "space_group": "P6_3/mmc", "property": "electric field gradients and quadrupole couplings", "method": {"name": "r²SCAN", "program": "dft", "known_error": "In our tests on 74 crystals, 83 quadrupole couplings of various elements lay typically 10% from the measured ones, and within 25% four times in five, though small ones can be far off."}, "notes": ["The gradients are for atoms at rest. Vzz is the tensor's principal value of largest size. A coupling is the size of eQVzz/h, for the isotope's tabulated quadrupole moment Q (Stone, IAEA, INDC(NDS)-0833, 2021). A site's number counts its element's sites in the structure's order.", "Spin–orbit coupling is left out, which can move the gradients at and beside Hf. In our tests it moved some heavy elements' by next to nothing, and Bi's in Bi₂Se₃ by over half."], "caution": "Some of these results are doubtful; see the notes after them.", "structure": {"cell": {"a": 3.318, "c": 27.395}, "sites": [["Hf", "2a", 0, 0, 0], ["Hf", "4f", "1/3", "2/3", 0.5944], ["Al", "2b", 0, 0, 0.25], ["Al", "4f", "1/3", "2/3", 0.1765], ["C", "2c", "1/3", "2/3", 0.25], ["C", "4e", 0, 0, 0.1509], ["C", "4f", "1/3", "2/3", 0.0497]], "relaxed_in": "r²SCAN", "starting_structure": "a calculated one from the Materials Project"}, "values": {"sites": {"Hf1": {"Vzz_1e21_V_per_m2": -1.07, "asymmetry": 0.0, "isotope": "177Hf", "quadrupole_coupling_size_MHz": 87.1, "highest_NQR_line_MHz": 18.7}, "Hf2": {"Vzz_1e21_V_per_m2": 1.81, "asymmetry": 0.0, "isotope": "177Hf", "quadrupole_coupling_size_MHz": 147, "highest_NQR_line_MHz": 31.6}, "Al1": {"Vzz_1e21_V_per_m2": 7.71, "asymmetry": 0.0, "Vzz_axis": "along c", "isotope": "27Al", "quadrupole_coupling_size_MHz": 27.3, "highest_NQR_line_MHz": 8.2}, "Al2": {"Vzz_1e21_V_per_m2": -0.31, "asymmetry": 0.0, "Vzz_axis": "along c (towards a neighbouring C)", "isotope": "27Al", "quadrupole_coupling_size_MHz": 1.1, "highest_NQR_line_MHz": 0.329}, "C1": {"Vzz_1e21_V_per_m2": 1.15, "asymmetry": 0.0}, "C2": {"Vzz_1e21_V_per_m2": 0.02}, "C3": {"Vzz_1e21_V_per_m2": 0.41, "asymmetry": 0.0}}}, "ground_state": {"method": "r²SCAN", "program": "dft", "energy_above_hull_meV_per_atom": 0, "magnetic_order": "none"}, "notes_on_the_results": {"notes": ["By Löwdin's projections, Al1's p orbital along the axis of Vzz holds 0.43 electrons, and the two across it 0.53 each on average; Al2's p orbital along the axis of Vzz holds 0.56 electrons, and the two across it 0.53 each on average. These counts move charge from anions to cations, so they compare only between sites with like neighbours, and to about 0.03 electron. So small an imbalance says little about the gradient.", "At Hf1, Hf2, C1, C2 and C3, a coarser mesh of k-points may change the gradient by up to a quarter, or by 0.04 × 10²¹ V/m² where it is small.", "At C2 the asymmetry comes out as 0.00. Only Vzz is given as a value, and it shows only that the gradient is near zero, since in a metal so small a one may be mostly the k-mesh's noise."]}, "run_times": {"this_property": ["r²SCAN single point with electric field gradients, 2 runs (22 atoms): 11 s (450 k-points) and 15 s (1,083 k-points) on 16 vCPUs.", "r²SCAN single point (22 atoms, 450 k-points): 16 s on 16 vCPUs (Intel Xeon).", "Together these used 11 vCPU-minutes."]}}